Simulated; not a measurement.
{"formula": "LiBe4P3", "space_group": "R-3m", "property": "refractive index and optical absorption", "method": {"name": "r²SCAN by independent particles, moved to HSE06's gap, without excitons, local fields, phonons or spin–orbit coupling", "program": "dft", "known_error": "In our tests on 54 crystals with direct gaps over 1.2 eV, it missed the refractive index measured below the gap by 3% on average, while Abbe numbers were about a quarter too high, and absorption near the edge was often only half the measured."}, "notes": ["The onsets share the error of HSE06's gap. In our tests on 150 semiconductors to which it gave 1 to 4 eV, HSE06 missed the measured gap by 0.3 eV on average, and was up to about 1 eV too narrow in ionic ones.", "Coordinates of k are in the reciprocal axes of the conventional cell."], "structure": {"cell": {"a": 3.614, "c": 28.302}, "sites": [["Li", "3a", 0, 0, 0], ["Be", "6c", 0, 0, 0.1989], ["Be", "6c", 0, 0, 0.41], ["P", "3b", 0, 0, 0.5], ["P", "6c", 0, 0, 0.2727]], "relaxed_in": "r²SCAN", "starting_structure": "a calculated one, made by putting other elements into a structure from the Materials Project or the Crystallography Open Database and relaxing it with the learned potential PET-OMat"}, "values": {"refractive_index_at_long_wavelengths": 2.93, "electronic_permittivity": 8.61, "refractive_index_at_589_nm": 3.2, "refractive_index_at_589_nm_by_polarisation": {"across c": 3.17, "along c": 3.27}, "birefringence_at_long_wavelengths": 0.09, "birefringence_at_589_nm": 0.107, "abbe_number": null, "onset_of_direct_absorption_at_1_per_μm_eV": 2.75, "onset_above_band_gap_eV": 1.3, "onset_of_direct_absorption_at_10_per_μm_eV": 2.88, "direct_absorption_at_589_nm_per_μm": 0, "efficiency_of_an_ideal_solar_cell_0.5_μm_thick_by_direct_absorption_percent": 3.5}, "ground_state": {"method": "r²SCAN", "program": "dft", "energy_above_hull_meV_per_atom": 15, "magnetic_order": "none"}, "notes_on_the_results": {"notes": ["Every transition is moved up by 0.38 eV, which makes the least direct gap 2.74 eV, as in HSE06. The band gap in HSE06 is 1.45 eV, and without phonons nothing is absorbed between the two.", "The transition across r²SCAN's least direct gap, at a point near k = (0, 0.19, 0.19), is weak: its Kane energy 2|p|²/m is 0.68 eV, as a mean over polarisations (0.57 across c and 0.91 along c). The first transition at that point whose mean Kane energy is 1 eV or more lies 1.76 eV higher.", "Up to 10 eV, the mean ε₂, smoothed by 0.1 eV, has peaks of 4.0 at 3.1 eV and 26 at 5.7 eV.", "The mean index rises by 0.2870 from 656 to 486 nm, for an Abbe number of 7.7, which doesn't count, since the crystal absorbs at or near those wavelengths.", "Sunlight (AM1.5G) offers 30.8 mA/cm² above the band gap of 1.45 eV, of which a film 500 nm thick on a mirror, with no reflection at its front, absorbs 3.5 by direct transitions. With only the radiative loss of a perfect absorber with that gap, a film's efficiency would be 3.5%. With so indirect a gap a real film also absorbs with a phonon's help, as silicon does, and could be far more efficient.", "The remaining notes are on the crystal's structure and ground state.", "At its size, the gap in r²SCAN is typically 20 to 40% too narrow, by our tests, and can be under half the real one."]}, "run_times": {"this_property": ["HSE06 single point with band energies (8 atoms, 169 k-points, bands at 4 k-points): 10 s on 16 vCPUs (Intel Xeon).", "r²SCAN single point with independent-particle optics (8 atoms, 169 k-points, 37 bands, k·p interpolation between the k-points): 16 s on 4 vCPUs (Intel Xeon).", "r²SCAN single point with independent-particle optics (8 atoms, 169 k-points, 1 k-point for the optics, 12 empty bands): 8 s on 4 vCPUs (Intel Xeon).", "Together these used 4.3 vCPU-minutes."]}}